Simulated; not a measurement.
{"formula": "C20H16N14Ni", "space_group": "P-1", "property": "magnetic ground state among collinear orders", "method": {"name": "r²SCAN+rVV10", "program": "dft", "known_error": "On insulators without a U in our tests, it told rightly whether a magnet has a net moment or is an antiferromagnet in 124 of 135, missed measured ordered moments by 0.4 μB on average, and gave an order to 9 of 22 that really have none. Its competing phases and elements may have used any of our builds. Put on one zero, their energies agreed within 0.13 meV per atom in nine of ten, but about one magnetic run in fifty ended in another state."}, "notes": ["The moments are spins alone, and a site's is that within a sphere whose radius is about 0.4 of its atom's shortest bond.", "A label such as N3 counts that element's sites, in the structure's order.", "Without a U, the gap in r²SCAN+rVV10 of a compound with moments on an open d shell can be several times too narrow."], "caution": "Some of these results are doubtful; see the notes after them.", "values": {"magnetic_order": "ferromagnetic", "kind_of_order_is_decided_in_this_method": false, "net_moment_μB_per_formula_unit": 2.0, "magnetisation_T": 0.045, "site_moments_μB": {"Ni": 1.63, "N3": 0.05, "N6": 0.05}}, "structure": {"cell": {"a": 7.957, "b": 8.174, "c": 8.885, "alpha": 81.51, "beta": 66.03, "gamma": 85.27}, "sites": [["Ni", "1a", 0, 0, 0], ["C", "2i", 0.0878, 0.8368, 0.3094], ["C", "2i", 0.1514, 0.4285, 0.1317], ["C", "2i", 0.1872, 0.6339, 0.4641], ["C", "2i", 0.2293, 0.3022, 0.8523], ["C", "2i", 0.2819, 0.5088, 0.9869], ["C", "2i", 0.3029, 0.8665, 0.7034], ["C", "2i", 0.3226, 0.4427, 0.8415], ["C", "2i", 0.3819, 0.1684, 0.343], ["C", "2i", 0.4308, 0.0973, 0.197], ["C", "2i", 0.4796, 0.8133, 0.606], ["N", "2i", 0.0446, 0.9012, 0.2036], ["N", "2i", 0.0704, 0.291, 0.1361], ["N", "2i", 0.1103, 0.2285, 0.9957], ["N", "2i", 0.1317, 0.7841, 0.4328], ["N", "2i", 0.2396, 0.5039, 0.5053], ["N", "2i", 0.2654, 0.9283, 0.8444], ["N", "2i", 0.3977, 0.9476, 0.8949], ["H", "2i", 0.1089, 0.4736, 0.251], ["H", "2i", 0.1865, 0.8578, 0.6718], ["H", "2i", 0.2471, 0.2464, 0.7436], ["H", "2i", 0.2412, 0.2078, 0.4115], ["H", "2i", 0.346, 0.6191, 0.9906], ["H", "2i", 0.3316, 0.0745, 0.1481], ["H", "2i", 0.4215, 0.4954, 0.7222], ["H", "2i", 0.4964, 0.2429, 0.5042]], "relaxed_in": "r²SCAN+rVV10", "starting_structure": "a measured one from the Crystallography Open Database"}, "ground_state": {"method": "r²SCAN+rVV10", "program": "dft", "energy_above_hull_meV_per_atom": 324}, "notes_on_the_results": {"notes": ["Its volume ends 6% smaller than in the measured structure from which it began. The calculation leaves out thermal and zero-point expansion.", "The magnetic order is undecided, since the lowest states are too close to rank with confidence. One of them has opposed spins and no net moment, and the values are for another. The spins lie 8.0 Å or more apart and hardly couple, so they would be paramagnetic at all but the lowest temperatures.", "This is the lowest state found from nine collinear starts. With the full k-points, and relaxed only where that promised a gain, the best other state, in which the share of Ni–Ni pairs that are opposed is none at 7.96 Å, all at 8.17 Å and all at 8.88 Å, lies within 0.1 meV per Ni of it.", "Removing the spin costs 1.8 eV with no atom moved, so that wasn't relaxed."]}}